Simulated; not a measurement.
{"formula": "Ge3(PO4)F3", "space_group": "P1", "property": "shifts of the vibrations at Γ with pressure", "method": {"name": "harmonic modes at Γ, from force constants by perturbation theory in r²SCAN, in cells with 2% less and more volume, with the shape and atoms relaxed", "program": "The DFT code, with our own scripts for the modes and their slopes", "known_error": "In our tests on 14 insulators without moments, half of 62 measured slopes, all under 10 cm⁻¹ per GPa, were met within 0.4, and nine in ten within 1.1."}, "notes": ["A Grüneisen parameter is −d ln ν/d ln V, and a slope is that times the frequency over the bulk modulus, both at zero pressure and 0 K.", "In our tests, two codes' Grüneisen parameters differed by up to 0.15 for lines above 170 cm⁻¹, and mostly by up to 0.4 for those from 90 to 150, and none under 90 was compared. For a line near 90 cm⁻¹ that pressure softens fast, they were −5.9 and −4.4.", "Polar modes are taken at their transverse frequencies.", "The cell's angles change too, so the axes' changes needn't add up to the volume's.", "The remaining notes are on the crystal's structure and ground state.", "The gap in r²SCAN is typically 20 to 30% too narrow, by our tests."], "structure": {"cell": {"a": 4.625, "b": 6.728, "c": 6.973, "alpha": 113.21, "beta": 104.53, "gamma": 102.87}, "sites": [["Ge", "1a", 0, 0, 0], ["Ge", "1a", 0.0281, 0.4015, 0.6592], ["Ge", "1a", 0.7539, 0.6857, 0.3051], ["P", "1a", 0.4536, -0.0039, 0.6116], ["O", "1a", 0.0987, 0.9638, 0.5747], ["O", "1a", 0.4508, 0.788, 0.4095], ["O", "1a", 0.6089, 0.9953, 0.8337], ["O", "1a", 0.6142, 0.2257, 0.62], ["F", "1a", 0.2047, 0.4433, 0.9397], ["F", "1a", 0.76, 0.8808, 0.1537], ["F", "1a", 0.8916, 0.6817, 0.7885]], "relaxed_in": "r²SCAN", "starting_structure": "a calculated one from the Alexandria database"}, "values": {"highest_mode_slope_cm-1_per_GPa": -2.4, "highest_mode_gruneisen_parameter": -0.02, "least_gruneisen_parameter_of_modes_from_50_cm-1": null, "modes": [{"frequency_cm-1": 56, "symmetry": "A", "allowed_in": "Raman and infrared", "gruneisen_parameter": null, "slope_cm-1_per_GPa": null, "kinetic_energy_and_motion": "O 34%, Ge 33%, F 29%"}, {"frequency_cm-1": 62, "symmetry": "A", "allowed_in": "Raman and infrared", "gruneisen_parameter": 0.0, "slope_cm-1_per_GPa": 0.2, "kinetic_energy_and_motion": "Ge 45%, F 30%, O 21%"}, {"frequency_cm-1": 70, "symmetry": "A", "allowed_in": "Raman and infrared", "gruneisen_parameter": 2.0, "slope_cm-1_per_GPa": 12.8, "kinetic_energy_and_motion": "F 44%, Ge 39%, O 15%"}, {"frequency_cm-1": 80, "symmetry": "A", "allowed_in": "Raman and infrared", "gruneisen_parameter": 1.9, "slope_cm-1_per_GPa": 13.9, "kinetic_energy_and_motion": "F 49%, Ge 48%"}, {"frequency_cm-1": 101, "symmetry": "A", "allowed_in": "Raman and infrared", "gruneisen_parameter": 0.5, "slope_cm-1_per_GPa": 4.5, "kinetic_energy_and_motion": "F 45%, Ge 44%"}, {"frequency_cm-1": 109, "symmetry": "A", "allowed_in": "Raman and infrared", "gruneisen_parameter": 1.4, "slope_cm-1_per_GPa": 13.4, "kinetic_energy_and_motion": "Ge 44%, O 34%, F 20%"}, {"frequency_cm-1": 141, "symmetry": "A", "allowed_in": "Raman and infrared", "gruneisen_parameter": 0.9, "slope_cm-1_per_GPa": 11.2, "kinetic_energy_and_motion": "Ge 32%, O 32%, F 30%"}, {"frequency_cm-1": 146, "symmetry": "A", "allowed_in": "Raman and infrared", "gruneisen_parameter": 0.6, "slope_cm-1_per_GPa": 7.7, "kinetic_energy_and_motion": "Ge 60%, O 20%, F 19%"}, {"frequency_cm-1": 149, "symmetry": "A", "allowed_in": "Raman and infrared", "gruneisen_parameter": 0.6, "slope_cm-1_per_GPa": 8.6, "kinetic_energy_and_motion": "Ge 67%, F 24%"}, {"frequency_cm-1": 183, "symmetry": "A", "allowed_in": "Raman and infrared", "gruneisen_parameter": 0.55, "slope_cm-1_per_GPa": 9.1, "kinetic_energy_and_motion": "F 36%, O 34%, Ge 23%"}, {"frequency_cm-1": 209, "symmetry": "A", "allowed_in": "Raman and infrared", "gruneisen_parameter": 0.14, "slope_cm-1_per_GPa": 2.7, "kinetic_energy_and_motion": "F 33%, Ge 32%, O 28%"}, {"frequency_cm-1": 225, "symmetry": "A", "allowed_in": "Raman and infrared", "gruneisen_parameter": 0.4, "slope_cm-1_per_GPa": 8.2, "kinetic_energy_and_motion": "F 82%"}, {"frequency_cm-1": 239, "symmetry": "A", "allowed_in": "Raman and infrared", "gruneisen_parameter": 0.1, "slope_cm-1_per_GPa": 2.2, "kinetic_energy_and_motion": "F 43%, Ge 28%, O 23%"}, {"frequency_cm-1": 256, "symmetry": "A", "allowed_in": "Raman and infrared", "gruneisen_parameter": 0.23, "slope_cm-1_per_GPa": 5.4, "kinetic_energy_and_motion": "F 46%, O 32%, Ge 21%"}, {"frequency_cm-1": 278, "symmetry": "A", "allowed_in": "Raman and infrared", "gruneisen_parameter": 0.2, "slope_cm-1_per_GPa": 5.0, "kinetic_energy_and_motion": "O 46%, F 31%, Ge 23%"}, {"frequency_cm-1": 290, "symmetry": "A", "allowed_in": "Raman and infrared", "gruneisen_parameter": 0.29, "slope_cm-1_per_GPa": 7.7, "kinetic_energy_and_motion": "Ge 41%, F 39%, O 18%"}, {"frequency_cm-1": 309, "symmetry": "A", "allowed_in": "Raman and infrared", "gruneisen_parameter": 0.39, "slope_cm-1_per_GPa": 10.9, "kinetic_energy_and_motion": "F 65%, Ge 18%, O 16%; stretches Ge–F"}, {"frequency_cm-1": 339, "symmetry": "A", "allowed_in": "Raman and infrared", "gruneisen_parameter": 0.13, "slope_cm-1_per_GPa": 4.0, "kinetic_energy_and_motion": "O 41%, Ge 36%"}, {"frequency_cm-1": 378, "symmetry": "A", "allowed_in": "Raman and infrared", "gruneisen_parameter": 0.47, "slope_cm-1_per_GPa": 16.1, "kinetic_energy_and_motion": "F 40%, O 40%, Ge 18%; stretches Ge–F"}, {"frequency_cm-1": 397, "symmetry": "A", "allowed_in": "Raman and infrared", "gruneisen_parameter": -0.28, "slope_cm-1_per_GPa": -10.2, "kinetic_energy_and_motion": "O 80%; bends PO₄ groups"}, {"frequency_cm-1": 420, "symmetry": "A", "allowed_in": "Raman and infrared", "gruneisen_parameter": 0.07, "slope_cm-1_per_GPa": 2.9, "kinetic_energy_and_motion": "O 84%; bends PO₄ groups"}, {"frequency_cm-1": 433, "symmetry": "A", "allowed_in": "Raman and infrared", "gruneisen_parameter": 0.16, "slope_cm-1_per_GPa": 6.1, "kinetic_energy_and_motion": "F 46%, O 38%; stretches Ge–F"}, {"frequency_cm-1": 548, "symmetry": "A", "allowed_in": "Raman and infrared", "gruneisen_parameter": 0.09, "slope_cm-1_per_GPa": 4.2, "kinetic_energy_and_motion": "O 70%, P 27%; bends PO₄ groups"}, {"frequency_cm-1": 557, "symmetry": "A", "allowed_in": "Raman and infrared", "gruneisen_parameter": -0.26, "slope_cm-1_per_GPa": -13.1, "kinetic_energy_and_motion": "F 71%, Ge 21%; stretches Ge–F"}, {"frequency_cm-1": 590, "symmetry": "A", "allowed_in": "Raman and infrared", "gruneisen_parameter": 0.1, "slope_cm-1_per_GPa": 5.2, "kinetic_energy_and_motion": "O 61%, P 30%; bends PO₄ groups"}, {"frequency_cm-1": 614, "symmetry": "A", "allowed_in": "Raman and infrared", "gruneisen_parameter": 0.08, "slope_cm-1_per_GPa": 4.6, "kinetic_energy_and_motion": "O 71%, P 26%; bends PO₄ groups"}, {"frequency_cm-1": 970, "symmetry": "A", "allowed_in": "Raman and infrared", "gruneisen_parameter": 0.13, "slope_cm-1_per_GPa": 11.4, "kinetic_energy_and_motion": "O 66%, P 34%; stretches P–O antisymmetrically"}, {"frequency_cm-1": 1001, "symmetry": "A", "allowed_in": "Raman and infrared", "gruneisen_parameter": 0.06, "slope_cm-1_per_GPa": 5.8, "kinetic_energy_and_motion": "O 91%; stretches P–O"}, {"frequency_cm-1": 1040, "symmetry": "A", "allowed_in": "Raman and infrared", "gruneisen_parameter": 0.07, "slope_cm-1_per_GPa": 6.3, "kinetic_energy_and_motion": "O 61%, P 38%; stretches P–O antisymmetrically"}, {"frequency_cm-1": 1061, "symmetry": "A", "allowed_in": "Raman and infrared", "gruneisen_parameter": -0.02, "slope_cm-1_per_GPa": -2.4, "kinetic_energy_and_motion": "O 61%, P 39%; stretches P–O antisymmetrically"}], "bulk_modulus_GPa": 11, "percent_change_of_axes_for_1_percent_of_volume": {"a": 0.1, "b": 0.52, "c": 0.2}}, "ground_state": {"method": "r²SCAN", "program": "dft", "energy_above_hull_meV_per_atom": 16, "magnetic_order": "none"}, "notes_on_the_results": {"notes": ["The line at 56 cm⁻¹ moves too unevenly on the two sides to have a single slope. Squeezing and stretching give Grüneisen parameters of 3.65 and −0.91. Any other figure for such a line is the mean of the two sides', and counts as no value.", "A separate calculation of its harmonic spectrum, by frozen waves, found no imaginary mode at its own wavevectors."]}, "run_times": {"this_property": ["r²SCAN relaxation in a fixed cell, 11 runs (11 atoms, 240 k-points): from 21 s (4 steps) to 66 s (7 steps) on 16 vCPUs (AMD EPYC), summing to 7.1 min.", "r²SCAN DFPT Γ-point phonons with their ground state, 3 runs (11 atoms, 60 k-points): 46 to 56 s each on 16 vCPUs (Intel Xeon), summing to 2.5 min.", "Together these used 2.6 vCPU-hours."]}}